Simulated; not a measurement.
{"formula": "Mg3SnSe4", "space_group": "I-42m", "property": "band gap", "method": {"name": "HSE06, without phonons or spin–orbit coupling, but for the values that name the coupling", "program": "dft", "known_error": "In our tests on 150 semiconductors to which it gave 1 to 4 eV, HSE06 missed the measured gap by 0.3 eV on average, and was up to about 1 eV too narrow in ionic ones."}, "notes": ["HSE06's band edges were sought on its k-mesh, at points where the ground state's bands lie at or near their edges, and where its own levels pointed to a narrower gap. So a place that symmetry doesn't fix is usually taken from those bands, and is only rough.", "The change that spin–orbit coupling makes to the gap is from HSE06 made self-consistent with it.", "In our tests on 16 gaps under 4 eV, HSE06 with the coupling was 0.2 eV narrower than measured on average, and it can be 1 eV narrower in an ionic crystal.", "Coordinates of k are in the reciprocal axes of the conventional cell."], "structure": {"cell": {"a": 6.158, "c": 12.08}, "sites": [["Mg", "2a", 0, 0, 0], ["Mg", "4d", 0, 0.5, 0.25], ["Sn", "2b", 0, 0, 0.5], ["Se", "8i", 0.2265, 0.2265, 0.1355]], "relaxed_in": "r²SCAN+rVV10", "starting_structure": "a calculated one from the Alexandria database"}, "values": {"band_gap_eV": 1.6, "gap_type": "indirect", "valence_top_at": "zone-boundary point k = (0.5, 0, 0.5)", "conduction_bottom_at": "Γ", "least_direct_gap_eV": 2.34, "least_direct_gap_at": "near k = (0.61, 0, 0)", "band_gap_with_spin_orbit_eV": 1.55, "least_direct_gap_with_spin_orbit_eV": 2.28}, "ground_state": {"method": "r²SCAN+rVV10", "program": "dft", "energy_above_hull_meV_per_atom": 151, "band_gap_eV": 1.23, "band_gap_with_spin_orbit_eV": 1.19, "magnetic_order": "none"}, "run_times": {"this_property": ["HSE06 single point with band energies, 2 runs (8 atoms): 10 s (16 k-points, bands at 2 k-points) and 29 s (75 k-points, bands at 5 k-points) on 16 vCPUs (AMD EPYC).", "HSE06+SOC single point with band energies (8 atoms, 16 k-points, bands at 2 k-points): 73 s on 16 vCPUs (AMD EPYC).", "Together these used 30 vCPU-minutes."]}}